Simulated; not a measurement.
{"formula": "PbCo(SeO4)2", "space_group": "C2/m", "property": "magnetic ground state among collinear orders", "method": {"name": "r²SCAN+U (U = 2.3 eV on Co)", "program": "dft", "known_error": "On oxides and halides with a U in our tests, it told rightly whether a magnet has a net moment or is an antiferromagnet in 158 of 184, missed measured ordered moments by 0.3 μB on average, and gave an order to 10 of 11 that really have none. Its competing phases and elements may have used any of our builds. Put on one zero, their energies agreed within 0.13 meV per atom in nine of ten, but about one magnetic run in fifty ended in another state."}, "notes": ["The moments are spins alone, and a site's is that within a sphere whose radius is about 0.4 of its atom's shortest bond.", "The values with spin–orbit coupling rest on a further run, with no atom moved and the spins started along c. All the others leave it out.", "In our tests on oxides, the gap in r²SCAN with a U missed measured ones by 0.5 eV on average, and was about as often too wide as too narrow.", "With spin–orbit coupling a gap in r²SCAN+U is usually too narrow, so it needn't be nearer the real one than the gap without."], "caution": "Some of these results are doubtful; see the notes after them.", "structure": {"cell": {"a": 8.265, "b": 5.528, "c": 7.57, "beta": 94.33}, "sites": [["Pb", "2a", 0, 0, 0], ["Co", "2c", 0, 0, 0.5], ["Se", "4i", 0.3719, 0, 0.7163], ["O", "4i", 0.243, 0, 0.5424], ["O", "4i", 0.2975, 0, 0.9118], ["O", "8j", 0.0122, 0.2546, 0.2898]], "relaxed_in": "r²SCAN+U (U = 2.3 eV on Co)", "starting_structure": "a calculated one from the Alexandria database"}, "values": {"magnetic_order": "antiferromagnetic", "kind_of_order_is_decided_in_this_method": true, "net_moment_μB_per_formula_unit": 0.0, "site_moments_μB": {"Co": [2.6, -2.6]}, "with_spin_orbit": {"sizes_of_spin_moments_μB": {"Co": 2.6}}, "without_it_on_the_same_k_points": {"sizes_of_spin_moments_μB": {"Co": 2.6}}, "list_of_orders": [{"order": "the ground state's order (spins opposed in half of the Co–Co pairs at 4.97 Å and all at 7.58 Å)", "energy_meV_per_magnetic_atom": -2.2}, {"order": "spins opposed in half of the Co–Co pairs at 4.97 Å and none at 7.58 Å", "energy_meV_per_magnetic_atom": -2.2}, {"order": "spins opposed in none of the Co–Co pairs at 4.97 Å and all at 7.58 Å", "energy_meV_per_magnetic_atom": -0.1}, {"order": "parallel spins", "energy_meV_per_magnetic_atom": 0}, {"order": "spins opposed in all of the Co–Co pairs at 4.97 Å and all at 7.58 Å", "energy_meV_per_magnetic_atom": 1.2}]}, "ground_state": {"method": "r²SCAN+U", "program": "dft", "energy_above_hull_meV_per_atom": 16}, "notes_on_the_results": {"notes": ["By their coarse meshes of k-points, the list's energies can be several meV off.", "Spins are parallel out to 4.96 Å, and opposed in all of the Co–Co pairs at 4.98 Å and in all at 5.53 Å. The spins form alternating (1 1 −1) layers, 4.0 Å apart.", "This is the lowest state found from seven collinear starts. The list's distances and energies, per Co, are from rougher runs with fewer k-points, on the structure relaxed from parallel spins. With the two compared states relaxed and with the full k-points, this state lies 2.6 meV per Co below parallel spins. The list leaves out further states, from +1.3 up.", "The electrons with a U may settle in several states, and this is the lowest that a search found in this cell. The orbitals with a U have less symmetry than the starting structure, and the atoms were free to follow."]}}